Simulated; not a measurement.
{"formula": "K2PuSi2O6", "space_group": "R-3m", "property": "refractive index and optical absorption", "method": {"name": "r²SCAN by independent particles, moved to HSE06's gap, without excitons, local fields, phonons or spin–orbit coupling", "program": "dft", "known_error": "We have no test on magnets, and in our tests on 54 other crystals with direct gaps over 1.2 eV, it missed the refractive index measured below the gap by 3% on average."}, "notes": ["Spin–orbit coupling, which is left out, splits a partly filled f shell, and may change the gap and this spectrum markedly.", "The onsets share the error of HSE06's gap. We have no test on such magnets, and in our tests on four magnetic dioxides of actinides HSE06 missed the measured gap by 0.3 eV on average.", "The remaining notes are on the crystal's structure and ground state.", "A partly filled 5f shell has several states in r²SCAN, and a calculation can end in one that is up to 0.1 eV per atom above the lowest, with another gap and another ranking of the magnetic orders.", "r²SCAN puts the filled 5f levels of plutonium too high and the empty ones too low, so the real gap may be much wider than r²SCAN's, as it was by 1.5 to 2 eV in our tests of three dioxides.", "r²SCAN can choose the wrong magnetic order, or give one to a crystal that really has none."], "caution": "Some of these results are doubtful; see the notes after them.", "values": {"refractive_index_at_long_wavelengths": 1.83, "electronic_permittivity": 3.35, "refractive_index_at_589_nm": 1.91, "refractive_index_at_589_nm_by_polarisation": {"across c": 1.9, "along c": 1.92}, "birefringence_at_long_wavelengths": 0.014, "birefringence_at_589_nm": 0.025, "abbe_number": 11, "onset_of_direct_absorption_at_1_per_μm_eV": 2.81, "onset_above_band_gap_eV": 0.06, "onset_of_direct_absorption_at_10_per_μm_eV": 3.33, "direct_absorption_at_589_nm_per_μm": 0, "efficiency_of_an_ideal_solar_cell_0.5_μm_thick_by_direct_absorption_percent": 6.7}, "structure": {"cell": {"a": 5.814, "c": 17.85}, "sites": [["K", "6c", 0, 0, 0.2206], ["Pu", "3a", 0, 0, 0], ["Si", "6c", 0, 0, 0.4347], ["O", "18h", 0.1549, 0.8451, 0.5926]], "relaxed_in": "r²SCAN", "starting_structure": "a calculated one from the Alexandria database"}, "ground_state": {"method": "r²SCAN", "program": "dft", "energy_above_hull_meV_per_atom": 93, "magnetic_order": "antiferromagnetic"}, "notes_on_the_results": {"notes": ["Every transition is moved up by 1.53 eV, which makes the least direct gap 2.77 eV, as in HSE06. The band gap in HSE06 is 2.75 eV, and without phonons nothing is absorbed between the two.", "The transition across r²SCAN's least direct gap is forbidden or nearly so: its Kane energy 2|p|²/m is under 0.01 eV. No transition at that point up to 3.0 eV higher has a mean Kane energy of 1 eV.", "Some polarisation reaches 1 per μm at 2.80 eV, and at 3.07 eV all of them do, a spread of 0.27 eV. By axis, it is first reached at 2.82 eV across c and 2.81 eV along c.", "Up to 10 eV, the mean ε₂, smoothed by 0.1 eV, has peaks of 2.0 at 3.9 eV, 1.1 at 5.1 eV and 2.4 at 7.7 eV.", "Sunlight (AM1.5G) offers 3.5 mA/cm² above the band gap of 2.75 eV, of which a film 500 nm thick on a mirror, with no reflection at its front, absorbs 3.0. With only the radiative loss of a perfect absorber with that gap, a film's efficiency would be 6.7%. That is as uncertain as the absorption near the edge.", "The shift exceeds the gap that it corrects, so the strength of the absorption near the edge is uncertain. Where that absorption is strong, the index is uncertain too, even at long wavelengths. In a magnet one shift for all transitions is crude, and those within an ion's own shell, which colour many such crystals, are missing. Its magnetic order, with its orbitals, has less symmetry than the given structure, and so adds to any difference between polarisations. Domains, or warmth, would average that part out. With Pu, spin–orbit coupling could lower the edge by anything from almost nothing to about 1.2 eV, and no value from this spectrum is corrected for that. If p, d or f levels of Pu form a band edge, spin–orbit coupling mixes them, which can brighten a weak or forbidden transition, though not one that parity forbids, and can shrink the spread between polarisations. r²SCAN misplaces the f levels of Pu, so the transitions from or to them are unreliable.", "The order of its spins splits polarisations that the given structure makes alike, so the spread of the onsets is unsure, and the birefringence may owe something to that order.", "The remaining notes are on the crystal's structure and ground state.", "The ground state's moments on plutonium are the spins alone, without the orbital moments that spin–orbit coupling brings. The real moments on plutonium, and their order, may be quite different, or they may vanish.", "In its magnetic order, a distortion strains the crystal by up to 0.6%, which is averaged out in the structure that is given."]}, "run_times": {"this_property": ["HSE06 single point with band energies, 2 runs (22 atoms, 24 k-points, bands at 3 k-points, spin-polarised): 6.6 to 7.2 min each on 16 vCPUs (Intel Xeon).", "PBEsol+U single point, 2 runs (22 atoms, 15 k-points, spin-polarised): 18 to 23 s each on 4 vCPUs (Intel Xeon).", "PBEsol+U search for the lowest filling of the orbitals (22 atoms, 15 k-points, spin-polarised, light settings): 58 s on 4 vCPUs (Intel Xeon).", "r²SCAN single point with independent-particle optics, 2 runs (22 atoms, 120 k-points, spin-polarised): 75 s (1 k-point for the optics, 54 empty bands) and 6.0 min (96 empty bands, k·p interpolation between the k-points) on 16 vCPUs.", "Together these used 5.7 vCPU-hours."]}}